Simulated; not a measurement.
{"formula": "LaAu2AlSi", "space_group": "P4/nmm", "property": "Mössbauer parameters", "of": {"nucleus": "197Au"}, "method": {"name": "r²SCAN", "program": "dft", "known_error": "Those of linear gold(I) were 11 to 38% too small, and those of square-planar gold(III) up to 1.9 mm/s off, most of all where the measured one is near zero."}, "notes": ["Spin–orbit coupling is left out, which can move the gradients at and beside Au. In our tests it moved some heavy elements' by next to nothing, and Bi's in Bi₂Se₃ by over half.", "The line was fitted to shifts from −1.47 to +2.45 mm/s, so one outside that range may be further off."], "caution": "Some of these results are doubtful; see the notes after them.", "structure": {"origin_choice": 2, "cell": {"a": 4.36, "c": 10.599}, "sites": [["La", "2c", 0.25, 0.25, 0.2402], ["Au", "2a", 0.75, 0.25, 0], ["Au", "2c", 0.25, 0.25, 0.6332], ["Al", "2b", 0.75, 0.25, 0.5], ["Si", "2c", 0.25, 0.25, 0.866]], "relaxed_in": "r²SCAN", "starting_structure": "a guess, made by putting other elements into another crystal's structure, and relaxing or resizing it with learned potentials"}, "values": {"sites": {"Au1": {"isomer_shift_mm_per_s": null, "quadrupole_splitting_mm_per_s": -1.49, "Vzz_1e21_V_per_m2": -14.0, "asymmetry": 0, "Vzz_axis": "along c"}, "Au2": {"isomer_shift_mm_per_s": null, "quadrupole_splitting_mm_per_s": 0.06}}}, "ground_state": {"method": "r²SCAN", "program": "dft", "energy_above_hull_meV_per_atom": 0, "magnetic_order": "none"}, "notes_on_the_results": {"notes": ["The parameters are for atoms at rest. Velocities are for the γ ray of 77.3 keV. The splitting has the sign of eQVzz, for the ground level's tabulated quadrupole moment Q of +547 mb (Stone, IAEA, INDC(NDS)-0833, 2021). A site's number counts its element's sites in the structure's order.", "At Au1 the isomer shift comes out as +2.59 mm/s.", "At Au2 the isomer shift comes out as +5.08 mm/s.", "At Au2, a coarser mesh of k-points changes the quadrupole splitting by 0.03 mm/s.", "So its gradient, in 10²¹ V/m², isn't given as a value: Vzz = +0.53 along c (towards a neighbouring Si) and η = 0.", "By Löwdin's projections in the DFT code, Au1's d orbitals hold 9.56 electrons, and dxy + dx²−y² − (dxz + dyz)/2 − dz² is +0.04, with z along the axis of Vzz; Au2's d orbitals hold 9.51 electrons, and dxy + dx²−y² − (dxz + dyz)/2 − dz² is +0.03, with z along the axis of Vzz. These counts move charge from anions to cations, so they compare only between sites with like neighbours, and to about 0.03 electron. A positive imbalance makes Vzz more positive, but uneven p orbitals, which aren't counted, often outweigh it.", "The isomer shift is against a source in Pt, from the density at the nucleus by a straight line that is fitted to the measured shifts of 12 sites. It misses those by nearly a fifth of their range, so the shift isn't given as a value."]}, "run_times": {"this_property": ["r²SCAN single point with electric field gradients (10 atoms, 1,960 k-points): 2.0 min on 4 vCPUs (Intel Xeon).", "r²SCAN single point with electric field gradients on a coarser k-mesh as a check (10 atoms, 968 k-points): 83 s on 4 vCPUs (Intel Xeon).", "r²SCAN single point (10 atoms, 432 k-points): 19 s on 4 vCPUs (AMD EPYC).", "Together these used 15 vCPU-minutes."]}}